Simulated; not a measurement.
{"material": "amorphous Zr₈₇Hf₁₃ oxide", "family": "amorphous high-κ oxides", "design": {"base": "Zr", "second": "Hf", "second_percent": 13, "third": null, "third_percent": 0, "fourth": null, "fourth_percent": 0, "nitrogen": 0}, "nominal_atomic_percent": {"Hf": 4.33, "O": 66.67, "Zr": 29.0}, "method": "One cell of this glass, which learned potentials quenched from the melt and DFT then relaxed. One cell's values scatter about the glass's. Springs kept the hot anions from pairing. So fast a quench leaves more disorder than a real glass has, and the composition may really crystallise or unmix. VASP then calculated the cells in r²SCAN+rVV10 at one k-point, without spin. A cell counts as relaxed if no force is over 0.15 eV/Å. A learned potential proposes how the ions follow a strain or a field, and directions in which it slides are pinned. That can leave one cell's modulus a fifth too high. The moduli are Voigt's averages, an upper bound. Neighbours are counted within 1.32 times the cation's usual distance to its three nearest anions, and their means are over the cations. The mean bond length averages each kind of bond's median. The formation energy is from the elements' crystals and molecules, whose runs had their own cutoff and k-meshes, with no correction. The electrons' responses are plain r²SCAN's. The spectrum is of independent electrons on a finer mesh, with the empty bands raised by HSE06's shift. Tauc's line is fitted where α is 30,000 to 200,000 per cm, and no gap is given where it ends well below the cells' lowest transitions. The index is at 633 nm, from ε∞ in a finite field, with that spectrum's dispersion.", "check_against_measurements": {"summary": "Against measurements on dense films and bulk glasses of oxides and oxynitrides, this method's mean error, and its root-mean-square error in a change, were: density 1% low and 5% (45 cases); Young's modulus 18% low and 21% (29 cases); index 1% high and 3% (34 cases); dielectric constant κ 3% low and 37% (76 cases); Tauc gap 13% low and 23% (31 cases, and 1 with no value). Over amorphous materials of all sorts, they were 1% high and 2% for 50 bond lengths, and 1% high and 13% for 53 coordination numbers. No formation energy or thermal conductivity was compared.", "properties": {"density": {"bar": "met", "least_change_taken_as_resolved": "12%"}, "Young's modulus": {"bar": "missed, with an error in a change of 21% (23% among films), against a bar of 11% and 64% for predicting no change", "least_change_taken_as_resolved": "26%"}, "refractive index": {"bar": "missed, with an error in a change of 4.1% among films, against a bar of 3.5% and 19% for predicting no change", "least_change_taken_as_resolved": "7%"}, "dielectric constant κ": {"bar": "missed, with an error in a change of 37% (45% among films), against a bar of 15% and 90% for predicting no change", "least_change_taken_as_resolved": "57%"}, "Tauc gap": {"bar": "missed, with an error in a change of 23%, against a bar of 9% and 39% for predicting no change", "least_change_taken_as_resolved": "26%"}, "mean bond length": {"bar": "missed, with an error in a change of 2.7% among films, against a bar of 2% and 22% for predicting no change", "least_change_taken_as_resolved": "4%"}, "mean coordination number": {"bar": "missed, with an error in a change of 13% (15% among films), against a bar of 10% and 69% for predicting no change", "least_change_taken_as_resolved": "17%"}}}, "known_limit": "In the comparison with measurements, five of nine films with much La or Zr had a calculated κ of 1.6 to 1.8 times the measured one, though two of LaLuO₃ had a third too little. So a rise in κ that comes from adding either may not be real.", "atoms_in_the_cell": {"Hf": 5, "O": 68, "Zr": 29}, "density_g_per_cm3": 6.003, "youngs_modulus_gpa": 134.167, "mean_coordination": 6.5, "mean_bond_length_angstrom": 2.127, "formation_energy_ev_per_atom": -3.639, "bulk_modulus_gpa": 113.122, "shear_modulus_gpa": 51.51, "failures": [], "structure_from_the_learned_potential": {"cubic_cell_side_angstrom": 10.876, "positions_angstrom": {"Hf": [[8.209, 4.694, 3.269], [8.525, 7.149, 5.256], [7.097, 3.536, 10.516], [3.16, 10.042, 5.756], [0.825, 0.509, 7.551]], "O": [[0.446, 1.273, 3.297], [4.311, 2.918, 3.338], [0.377, 3.026, 0.731], [1.686, 5.764, 6.254], [2.11, 3.862, 4.511], [7.572, 10.049, 10.724], [3.295, 3.303, 1.053], [4.113, 8.558, 1.464], [5.364, 9.765, 6.216], [6.45, 1.817, 9.497], [3.917, 6.152, 1.959], [5.995, 0.817, 2.945], [9.688, 8.986, 9.179], [1.707, 1.102, 5.806], [7.283, 1.087, 5.467], [6.944, 6.007, 6.05], [9.674, 6.923, 7.123], [9.119, 5.055, 5.046], [10.787, 7.102, 4.709], [6.495, 4.488, 8.758], [0.245, 9.352, 2.256], [4.848, 3.347, 6.128], [10.705, 3.372, 6.116], [4.059, 7.491, 9.897], [7.038, 3.533, 4.607], [8.323, 3.225, 7.095], [6.551, 8.008, 4.589], [9.392, 7.908, 0.941], [10.629, 5.106, 2.821], [7.233, 8.122, 7.188], [1.869, 7.393, 2.582], [9.966, 0.688, 5.743], [7.585, 10.719, 8.045], [0.585, 6.389, 0.637], [3.403, 8.298, 6.936], [8.988, 9.151, 5.185], [2.838, 5.233, 10.296], [4.606, 5.82, 7.327], [9.02, 0.037, 2.892], [3.099, 0.124, 7.685], [1.973, 8.919, 0.27], [5.815, 5.212, 0.147], [4.699, 9.98, 9.246], [9.156, 2.853, 3.295], [9.93, 1.19, 8.327], [10.177, 0.317, 0.187], [6.628, 8.413, 1.771], [2.884, 0.579, 2.428], [1.328, 2.292, 8.467], [6.848, 7.557, 10.077], [3.984, 0.849, 4.94], [0.456, 4.49, 9.359], [1.076, 9.454, 6.691], [3.969, 3.36, 8.964], [5.936, 2.906, 1.185], [1.648, 9.905, 4.31], [5.406, 10.83, 0.72], [8.889, 6.004, 10.005], [1.156, 10.281, 9.244], [8.089, 1.579, 0.864], [1.45, 7.522, 8.772], [3.92, 8.884, 4.063], [8.382, 4.662, 1.183], [3.336, 1.295, 10.42], [4.414, 6.263, 4.742], [8.985, 3.152, 9.831], [6.413, 5.667, 2.68], [8.627, 6.791, 3.152]], "Zr": [[5.135, 7.574, 3.071], [8.964, 2.394, 5.323], [6.617, 4.248, 6.756], [10.695, 7.218, 2.494], [10.303, 4.801, 0.179], [2.786, 9.097, 8.853], [5.364, 7.617, 6.253], [5.634, 1.907, 4.575], [10.841, 9.364, 10.798], [4.826, 4.422, 1.966], [5.502, 8.954, 10.773], [4.384, 1.477, 1.464], [8.493, 7.556, 8.753], [10.286, 3.205, 8.184], [4.626, 5.385, 9.331], [7.711, 6.776, 0.937], [10.05, 1.695, 1.753], [10.495, 10.334, 4.239], [2.222, 3.243, 10.143], [2.606, 6.938, 0.593], [7.354, 10.084, 6.268], [2.284, 1.819, 4.09], [3.486, 4.893, 5.746], [7.336, 10.736, 1.755], [8.37, 0.719, 9.662], [0.766, 7.485, 6.964], [0.295, 4.971, 4.801], [2.419, 9.375, 2.507], [4.518, 1.17, 8.915]]}}, "structure_relaxed_by_dft": {"cubic_cell_side_angstrom": 10.857, "positions_angstrom": {"Hf": [[8.192, 4.684, 3.265], [8.525, 7.127, 5.252], [7.101, 3.474, 10.516], [3.155, 10.014, 5.754], [0.808, 0.52, 7.525]], "O": [[0.442, 1.286, 3.269], [4.285, 2.901, 3.341], [0.383, 3.029, 0.713], [1.698, 5.723, 6.261], [2.116, 3.846, 4.498], [7.495, 9.988, 10.691], [3.283, 3.301, 1.061], [4.107, 8.519, 1.483], [5.306, 9.721, 6.224], [6.452, 1.786, 9.462], [3.904, 6.127, 1.963], [5.987, 0.802, 2.944], [9.561, 9.145, 9.184], [1.722, 1.154, 5.825], [7.267, 1.066, 5.447], [6.943, 5.998, 6.016], [9.671, 6.963, 7.129], [9.112, 5.037, 5.042], [10.784, 7.078, 4.714], [6.521, 4.483, 8.765], [0.263, 9.34, 2.247], [4.854, 3.291, 6.146], [10.695, 3.355, 6.099], [4.053, 7.475, 9.869], [7.027, 3.526, 4.608], [8.31, 3.221, 7.079], [6.553, 8.037, 4.6], [9.382, 7.924, 0.956], [10.614, 5.093, 2.814], [7.195, 8.096, 7.184], [1.868, 7.375, 2.601], [9.975, 0.686, 5.725], [7.514, 10.703, 7.968], [0.587, 6.405, 0.636], [3.35, 8.24, 6.939], [8.979, 9.127, 5.164], [2.849, 5.235, 10.278], [4.638, 5.777, 7.312], [8.988, 0.051, 2.88], [3.091, 0.119, 7.668], [2.003, 8.924, 0.268], [5.818, 5.153, 0.173], [4.679, 9.979, 9.243], [9.136, 2.847, 3.282], [9.896, 1.204, 8.303], [10.146, 0.293, 0.206], [6.621, 8.391, 1.774], [2.882, 0.566, 2.41], [1.316, 2.282, 8.475], [6.815, 7.512, 10.052], [3.987, 0.812, 4.915], [0.488, 4.506, 9.324], [1.1, 9.453, 6.683], [3.983, 3.365, 8.941], [5.931, 2.87, 1.216], [1.654, 9.959, 4.298], [5.375, 10.781, 0.744], [8.918, 6.077, 10.001], [1.145, 10.286, 9.235], [8.07, 1.577, 0.795], [1.356, 7.564, 8.797], [3.9, 8.825, 4.088], [8.366, 4.658, 1.174], [3.347, 1.306, 10.383], [4.417, 6.217, 4.739], [9.008, 3.258, 9.816], [6.401, 5.657, 2.695], [8.613, 6.773, 3.147]], "Zr": [[5.135, 7.543, 3.075], [8.94, 2.382, 5.309], [6.603, 4.248, 6.765], [10.688, 7.2, 2.497], [10.281, 4.81, 0.138], [2.772, 9.104, 8.849], [5.325, 7.579, 6.241], [5.622, 1.901, 4.568], [10.843, 9.342, 10.776], [4.822, 4.405, 1.982], [5.477, 8.93, 10.749], [4.365, 1.474, 1.437], [8.473, 7.605, 8.74], [10.27, 3.215, 8.166], [4.653, 5.39, 9.34], [7.711, 6.773, 0.943], [10.034, 1.711, 1.726], [10.461, 10.319, 4.202], [2.223, 3.252, 10.128], [2.602, 6.927, 0.6], [7.301, 10.025, 6.198], [2.282, 1.795, 4.078], [3.484, 4.838, 5.754], [7.304, 10.718, 1.738], [8.36, 0.6, 9.598], [0.807, 7.472, 6.935], [0.312, 4.939, 4.787], [2.426, 9.36, 2.511], [4.511, 1.201, 8.85]]}}, "run_times": ["melt and quench on the learned potential PET-MAD-S 1.6 (with VASP's single points, to correct its pressure), 6 runs (99 to 102 atoms): 3,865 to 6,672 s each on 4 vCPUs (Intel Xeon).", "r²SCAN+rVV10 relaxation in VASP, 6 runs (99 to 102 atoms): 321 to 577 s each on 16 vCPUs (AMD EPYC, Intel Xeon).", "r²SCAN response to a field in VASP, 4 runs (99 to 102 atoms): 943 to 1,736 s each on 16 vCPUs (AMD EPYC, Intel Xeon).", "r²SCAN+rVV10 force constants in VASP, 4 runs (99 to 102 atoms): 568 to 755 s each on 16 vCPUs (AMD EPYC).", "r²SCAN+rVV10 elastic constants in VASP, 6 runs (99 to 102 atoms): 739 to 1,211 s each on 16 vCPUs (AMD EPYC, Intel Xeon).", "HSE06 levels in VASP, 4 runs (99 to 102 atoms): 211 to 293 s each on 16 vCPUs (AMD EPYC, Intel Xeon).", "r²SCAN optical spectrum in VASP, 4 runs (99 to 102 atoms): 604 to 1,479 s each on 16 vCPUs (AMD EPYC)."]}